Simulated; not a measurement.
{"formula": "Na2Mn2VTe6", "space_group": "C2/m", "property": "band gap", "method": {"name": "HSE06, without phonons or spin–orbit coupling", "program": "dft", "known_error": "In our tests HSE06 left no gap in two magnets that are measured to have one of about 1 eV or more."}, "notes": ["The calculation keeps the crystal's symmetry, so it could miss a gap that needs orbitals or charges to order, or atoms to pair.", "The remaining notes are on the crystal's structure and ground state.", "r²SCAN+rVV10 can give a metal moments that are too large, or that the real one lacks, and can choose the wrong order."], "values": {"band_gap_eV": 0.0}, "structure": {"cell": {"a": 6.909, "b": 11.896, "c": 7.807, "beta": 107.69}, "sites": [["Na", "4g", 0, 0.1681, 0], ["Mn", "4h", 0, 0.3326, 0.5], ["V", "2c", 0, 0, 0.5], ["Te", "4i", 0.266, 0, 0.293], ["Te", "8j", 0.2373, 0.1663, 0.7053]], "relaxed_in": "r²SCAN+rVV10", "starting_structure": "a calculated one from the Alexandria database"}, "ground_state": {"method": "r²SCAN+rVV10", "program": "dft", "energy_above_hull_meV_per_atom": 47, "band_gap_eV": 0.0, "band_gap_with_spin_orbit_eV": 0.0, "magnetic_order": "ferromagnetic"}, "notes_on_the_results": {"notes": ["It isn't counted as a half-metal in HSE06: the minority spin has a gap of 1.48 eV, but the Fermi level lies at or beyond its lower edge."]}, "run_times": {"this_property": ["HSE06 single point with band energies, 2 runs (11 atoms, 48 k-points, bands at 11 k-points, spin-polarised): 3.0 to 4.8 min each on 16 vCPUs (Intel Xeon).", "PBEsol+U single point, 2 runs (11 atoms, 12 k-points, spin-polarised): 11 to 12 s each on 4 vCPUs (Intel Xeon).", "PBEsol+U search for the lowest filling of the orbitals (11 atoms, 12 k-points, spin-polarised, light settings): 22 s on 4 vCPUs (Intel Xeon).", "Together these used 2.1 vCPU-hours."]}}